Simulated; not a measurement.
{"title": "HF replacing OH on (*O)₂SiF(OH), with NH₃ as the proton's relay, on α-quartz SiO₂(0001) with 9.7 geminal silanols per nm²", "sort": "exchange of an end group", "process": "chemical etching, by neutral molecules or atoms in a vacuum, with no ions, light or solvent", "equation": "(*O)₂SiF(OH) + HF(g) + NH₃(g) → (*O)₂SiF₂ + H₂O(g) + NH₃(g)", "notation": "A star marks an atom that is bound to the rest of the solid, a dot a dangling bond, and (g) one molecule or atom in the gas.", "surface": "α-quartz SiO₂(0001) with 9.7 geminal silanols per nm². On the reacting Si atom, F took the place of OH.", "molecules": ["HF, hydrogen fluoride", "NH₃, ammonia"], "series": [{"series": "A molecule breaks one of a surface atom's bonds (the etchant: HF; the surface: α-quartz SiO₂(0001) with 9.7 geminal silanols per nm²; the site: 1; the bond: to OH; the atom's end groups: F(OH); the atom's bonds to the solid: 2)", "what_changes": "the proton's relay", "here": "NH₃"}, {"series": "A molecule breaks one of a surface atom's bonds (the etchant: HF; the proton's relay: NH₃; the surface: α-quartz SiO₂(0001) with 9.7 geminal silanols per nm²; the site: 1; the atom's bonds to the solid: 2; the kind of bond: an end group's)", "what_changes": "the atom's end groups", "here": "F(OH), bond to OH"}, {"series": "A molecule breaks one of a surface atom's bonds (the etchant: HF; the proton's relay: NH₃; the atom's end groups: F(OH); the atom's bonds to the solid: 2; the kind of bond: an end group's)", "what_changes": "the surface and its site", "here": "α-quartz SiO₂(0001) with 9.7 geminal silanols per nm²; site 1; (*O)₂SiF(OH); bond to OH"}], "method": {"slab": "The slab was cut from the bulk crystal, with five planes of Si. Its lowest layers are held at the bulk's places, and their cut bonds are capped with OH. Its top was annealed with the learned potential PET-MAD-S 1.6, and r²SCAN+rVV10 then chose among several forms. For this record DFT relaxed all but the 56 held atoms of the slab's 146 (Si₃₅H₂₇O₈₃F), in a periodic cell of 12.88 by 12.88 Å at 120° (1.44 nm²) that is 25 Å high. The cell's sides and the held atoms' places were set beforehand, with our DFT code, another plane-wave PAW code.", "dft": "Plane-wave PAW DFT in VASP 6.6.1, with a cutoff of 500 eV, the Γ point alone, Gaussian smearing of 0.01 eV and a dipole correction. Each gas is one molecule in a box, at the same cutoff. The PAW datasets are VASP's F_GW_new, H_GW, N_GW_new, O_GW_new and Si, whose projectors are applied in real space on slabs. Structures were converged on r²SCAN+rVV10's own forces, to 0.03 eV/Å unless a doubt says otherwise, by our optimiser, in which a learned potential only chooses the next point. Each energy is then a single point from a fresh start, with its total moment held at a whole number. Where a closed shell on a slab had orbitals that polarise easily, or a narrow gap, a start with opposed moments was tried too, and a triplet if that won, if the gap was narrow or, in r²SCAN+rVV10, if one atom had filled and empty levels close together. A molecule with a small gap was tried at other total moments. Other methods began from r²SCAN+rVV10's moments, and on a slab kept an open shell's total. The lowest state is given, and that search can miss a lower one. The values in HSE06-D3(BJ), rev-vdW-DF2 and RPBE are such single points on r²SCAN+rVV10's structures, and not those methods' own minima or saddles. RPBE has no dispersion term, so can put a state that dispersion binds, as it does a large adsorbed molecule, far too high. Short launches in RPBE start each run, seed its spins, and print the charges of r²SCAN+rVV10's orbitals, which they then hold still. Their energies and forces, of which VASP can warn, aren't used. HSE06's exact exchange is on VASP's coarser grid (PRECFOCK = Fast), which by an estimate puts about 1% of such cases off by 0.02 to 0.05 eV, or over 10% of a small value.", "search": "Paths were searched with the potential PET-MAD (PET-MAD-S 1.6, learned from r²SCAN without spin), with D3(BJ) added. From 1 choice of reacting atoms it relaxed 179 poses with the bonds half made, tried to climb from 28 of them to saddles, and drove the bonds from 16 other starts, and found 7 paths, repeats included. 5 of the lowest paths were then tried in DFT. The record gives one that runs downhill from the gas if there is one, and otherwise the lowest, preferring those without side reactions. Each saddle has a negative curvature in DFT, and was followed down on both sides. A lower path, or another reaction altogether, may exist. Any barrier between the gas and the path's start wasn't searched for in DFT. Beside those counts, a second search from 40 new starts, with another learned potential, offered DFT two further paths. The path that is given came from it. The lowest product was also sought by a second search, from new starts. Adsorbed forms were then sought again, by 236 relaxations on PET-MAD, this time also keeping those in which a proton passes to a base. DFT relaxed 3 of the new forms, which gave the adsorbed complex.", "clusters": "A value “on a cluster” is the slab's in HSE06-D3(BJ), plus the named method's less HSE06-D3(BJ)'s on H7F2NO3Si, which is cut from each structure around the reacting atoms, with H on its 2 cut bonds. A gas is its own cluster. Those runs are PySCF's, all-electron and scalar-relativistic (X2C), with density fitting and no counterpoise correction. The functionals are in x2c-TZVPPall with added diffuse functions, and the VV10 and rVV10 terms are evaluated on densities that were converged without them. CCSD(T) is on restricted Hartree–Fock orbitals in x2c-TZVPPall, with a frozen core, and without the empty natural orbitals that MP2 and HSE06 hardly fill. MP2 adds those orbitals and the step to x2c-QZVPPall with diffuse functions, without extrapolating. Whatever the cluster leaves out, such as most of a molecule's binding by dispersion, stays the hybrid's. In six steps of deposition, ωB97M-V's values on a cluster lay a mean 0.07 eV (6%) from its values on the whole slab in our DFT code, mostly binding more, and 0.19 eV (25%) for one adsorption.", "zero_point_terms": "They are harmonic, from the vibrations of 12 atoms at and around the reacting bonds, with all the others held. DFT's are from central differences of 0.03 Å, which soften the turning of an X–H, so that a free H₂'s or HF's reads up to about 200i cm⁻¹. "}, "known_errors": ["Where 17 saddles from the same search were set against experiments, mostly for small molecules on silicon and metals, r²SCAN+rVV10's energy from the gas was off by 0.38 eV on average (70% of their mean size), and too low in 16. Against seven measured activation energies of eliminations from silanes, halodisilanes and germanes in the gas, r²SCAN+rVV10 with zero-point terms was off by 0.18 eV on average (8%), and missed our mark on the changes between like reactions (0.28 eV off, or about 100% of their mean size). On those molecules ωB97M-V (7%) and CCSD(T) (5%) met our marks. The highest step of one atom's removal didn't predict the measured activation energies of eight whole etches of Si and SiO₂, and missed our mark. Three of those, all by halogens or their atoms, had a stage for which no path to a stable product was found, and the other five were off by 0.8 eV on average (about 80%). These checks, and any counts of repeated searches, are from calculations in our DFT code, another code. The quickest 26 of 28 steps that were searched afresh in both codes had the same sort of outcome, though in one a search found only a part of the path. Their r²SCAN+rVV10 barriers and other energies differed by a mean 0.018 eV (under 2%), and by at most 0.05 eV but for two reaction energies (0.13 and 0.28 eV), whose searches probably found different products. The other 2 weren't compared.", "In a random 44 steps with a whole barrier, a harder search from another seed moved that by a mean 0.04 eV (3%), and lowered no highest saddle by over 0.05 eV, but in two it found only a barrier 0.3 or 0.5 eV (5 or 48%) higher. Of eight with a partial or stray path, it lowered one by 1.05 eV (75% of those barriers' mean). Of 11 with no barrier, it gave a saddle in one. ", "Energies are electronic ones, extrapolated to no smearing, with no zero-point, thermal or entropy terms and no spin–orbit coupling. They hold for this slab and coverage, and the slab's size wasn't varied for this case.", "A lower adsorbed form may still lie nearby. "], "doubts": ["Some of these results are doubtful; see the notes after them."], "reacting_bonds": {"mechanism_searched": "The reacting Si atom gains F, and the O atom from which it parts gains H. The proton goes by way of NH₃, which takes it and gives up one of its own.", "site_and_mechanism": "by a relay", "bonds_to_form": ["Si85–F147", "N149–H148", "O138–H150"], "bonds_to_break": ["F147–H148", "N149–H150", "Si85–O138"]}, "outcome": "Two saddles were found on the path. The step's largest rise is from the adsorbed complex to the products apart.", "values": [{"quantity": "barrier, for a later part of the step", "definition": "The energy of saddle 2 less that of the adsorbed complex. It's the path's largest rise from a minimum to a later saddle. The path itself starts 0.19 eV above the latter, and no barrier between those two was calculated. Each method takes its own largest such value, among the sound states that it calculated, so in CCSD(T) on a cluster and RPBE it's from the adsorbed complex to saddle 1.", "eV": {"r²SCAN+rVV10": 0.75, "CCSD(T) on a cluster": 0.68, "HSE06-D3(BJ)": 0.76, "rev-vdW-DF2": 0.83, "RPBE": 0.87, "ωB97M-V on a cluster": 0.67}, "agreement": "The slab's 3 methods with dispersion span 0.08 eV, or 11% of r²SCAN+rVV10's value.", "zero_point_term_to_add_eV": {"r²SCAN+rVV10": -0.03}}, {"quantity": "saddle's energy from the gas, for a later part of the step", "definition": "The energy of saddle 2 less that of the reactants apart. It's negative where the saddle lies below the gas's level. Each method takes its own largest such value, among the sound states that it calculated, so in CCSD(T) on a cluster and RPBE it's from the reactants apart to saddle 1.", "eV": {"r²SCAN+rVV10": -0.72, "CCSD(T) on a cluster": -0.46, "HSE06-D3(BJ)": -0.57, "rev-vdW-DF2": -0.55, "RPBE": 0.2, "ωB97M-V on a cluster": -0.59}, "agreement": "The slab's 3 methods with dispersion agree on the sign, and span 0.17 eV, or 24% of r²SCAN+rVV10's value. RPBE, without dispersion, has the opposite sign to r²SCAN+rVV10.", "zero_point_term_to_add_eV": {"r²SCAN+rVV10": 0.18}}, {"quantity": "reverse barrier, for a part of the step", "definition": "The energy of saddle 1 less that of intermediate 2. It's the largest such rise on the way back from the path's end. Each method takes its own largest such value, among the sound states that it calculated, so in RPBE it's from the path's end to saddle 1.", "eV": {"r²SCAN+rVV10": 0.39, "CCSD(T) on a cluster": 0.4, "HSE06-D3(BJ)": 0.41, "rev-vdW-DF2": 0.33, "RPBE": 0.48, "ωB97M-V on a cluster": 0.36}, "agreement": "The slab's 3 methods with dispersion span 0.08 eV, or 21% of r²SCAN+rVV10's value.", "zero_point_term_to_add_eV": {"r²SCAN+rVV10": -0.02}}, {"quantity": "largest rise", "definition": "Each method's own largest rise from one state to a later one, between the reactants and the products, among the states that it calculated. In r²SCAN+rVV10 it's from the adsorbed complex to the products apart.", "eV": {"r²SCAN+rVV10": 1.56, "CCSD(T) on a cluster": 1.23, "HSE06-D3(BJ)": 1.45, "rev-vdW-DF2": 1.51, "RPBE": 0.87, "ωB97M-V on a cluster": 1.36}, "agreement": "The slab's 3 methods with dispersion span 0.11 eV, or 7% of r²SCAN+rVV10's value.", "zero_point_term_to_add_eV": {"r²SCAN+rVV10": -0.21}}, {"quantity": "adsorption energy", "definition": "The energy of the adsorbed complex less that of the reactants apart. It's negative where the gas binds, and includes a proton's move to a base. Only places near the reacting sites were searched.", "eV": {"r²SCAN+rVV10": -1.47, "CCSD(T) on a cluster": -1.15, "HSE06-D3(BJ)": -1.33, "rev-vdW-DF2": -1.38, "RPBE": -0.68, "ωB97M-V on a cluster": -1.26}, "agreement": "The slab's 3 methods with dispersion agree on the sign, and span 0.14 eV, or 10% of r²SCAN+rVV10's value. RPBE, without dispersion, has the same sign as r²SCAN+rVV10.", "zero_point_term_to_add_eV": {"r²SCAN+rVV10": 0.21}}, {"quantity": "reaction energy", "definition": "The energy of the products apart less that of the reactants apart. It's negative where the step releases energy. The surface after was relaxed from this path's end, and may not be in its lowest form.", "eV": {"r²SCAN+rVV10": 0.09, "CCSD(T) on a cluster": 0.09, "HSE06-D3(BJ)": 0.12, "rev-vdW-DF2": 0.12, "RPBE": -0.08, "ωB97M-V on a cluster": 0.11}, "agreement": "The slab's 3 methods with dispersion agree on the sign, and span 0.03 eV. RPBE, without dispersion, has the opposite sign to r²SCAN+rVV10.", "zero_point_term_to_add_eV": {"r²SCAN+rVV10": 0.0}}, {"quantity": "reaction energy before anything leaves", "definition": "The energy of the path's end less that of the reactants apart.", "eV": {"r²SCAN+rVV10": -0.79, "CCSD(T) on a cluster": -0.62, "HSE06-D3(BJ)": -0.64, "rev-vdW-DF2": -0.65, "RPBE": -0.28, "ωB97M-V on a cluster": -0.62}, "agreement": "The slab's 3 methods with dispersion agree on the sign, and span 0.15 eV, or 19% of r²SCAN+rVV10's value. RPBE, without dispersion, has the same sign as r²SCAN+rVV10.", "zero_point_term_to_add_eV": {"r²SCAN+rVV10": 0.16}}, {"quantity": "desorption energy of what leaves", "definition": "The energy of the products apart less that of the path's end. It includes the surface's relaxation afterwards, and no barrier to it was searched for.", "eV": {"r²SCAN+rVV10": 0.88, "CCSD(T) on a cluster": 0.71, "HSE06-D3(BJ)": 0.76, "rev-vdW-DF2": 0.77, "RPBE": 0.2, "ωB97M-V on a cluster": 0.73}, "agreement": "The slab's 3 methods with dispersion agree on the sign, and span 0.12 eV, or 14% of r²SCAN+rVV10's value. RPBE, without dispersion, has the same sign as r²SCAN+rVV10.", "zero_point_term_to_add_eV": {"r²SCAN+rVV10": -0.16}}], "rate_constants": {"about": "log₁₀ of rates in s⁻¹ over one saddle at one site, by harmonic transition-state theory. Each takes its method's energies, and r²SCAN+rVV10's quantum vibrations of the atoms that the zero-point terms cover, with those under 50 cm⁻¹ raised to that. The spread is that of the methods with dispersion. It isn't the whole error, since tunnelling, other paths, anharmonic motion and the other atoms' entropy are left out. None is given where a barrier is too low for the theory, or from a molecule that the method binds by under 3kT. They haven't been checked against measurements, and aren't rates of growth or etching.", "tables": [{"of": "From the adsorbed complex over saddle 2. That saddle is only a later part's, and an earlier one may lie higher. The products lie above this saddle, so the whole step can be far slower. In CCSD(T) on a cluster and RPBE another of the path's rises is larger, so there the step can be slower than this.", "rates": [{"celsius": 25, "log10_per_second": {"r²SCAN+rVV10": 1.3, "CCSD(T) on a cluster": 3.8, "HSE06-D3(BJ)": 1.0, "rev-vdW-DF2": -0.1, "RPBE": 3.4, "ωB97M-V on a cluster": 2.7}, "spread_in_decades": 3.9}, {"celsius": 250, "log10_per_second": {"r²SCAN+rVV10": 6.9, "CCSD(T) on a cluster": 8.4, "HSE06-D3(BJ)": 6.8, "rev-vdW-DF2": 6.1, "RPBE": 8.1, "ωB97M-V on a cluster": 7.7}, "spread_in_decades": 2.3}, {"celsius": 600, "log10_per_second": {"r²SCAN+rVV10": 10.0, "CCSD(T) on a cluster": 10.9, "HSE06-D3(BJ)": 9.9, "rev-vdW-DF2": 9.5, "RPBE": 10.7, "ωB97M-V on a cluster": 10.5}, "spread_in_decades": 1.4}]}, {"of": "Backwards from intermediate 2 over saddle 1. The molecule can desorb instead, so this doesn't rank gases by how readily they react. That saddle is only a later part's, and an earlier one may lie higher.", "rates": [{"celsius": 25, "log10_per_second": {"r²SCAN+rVV10": 6.3, "CCSD(T) on a cluster": 6.2, "HSE06-D3(BJ)": 6.0, "rev-vdW-DF2": 7.3, "RPBE": null, "ωB97M-V on a cluster": 6.8}, "spread_in_decades": 1.3}, {"celsius": 250, "log10_per_second": {"r²SCAN+rVV10": 9.2, "CCSD(T) on a cluster": 9.2, "HSE06-D3(BJ)": 9.0, "rev-vdW-DF2": 9.8, "RPBE": null, "ωB97M-V on a cluster": 9.5}, "spread_in_decades": 0.8}, {"celsius": 600, "log10_per_second": {"r²SCAN+rVV10": 10.8, "CCSD(T) on a cluster": 10.8, "HSE06-D3(BJ)": 10.7, "rev-vdW-DF2": 11.1, "RPBE": null, "ωB97M-V on a cluster": 11.0}, "spread_in_decades": 0.4}]}]}, "notes": ["In the adsorbed complex a proton is already shared or has passed to a base, and no other bond has changed. That is the lowest state found before the highest saddle.", "Where two minima follow each other on the path, the saddle between them wasn't located. They can differ in conformation or in bonding.", "A separate search over sites and conformers found no product of this equation alone that lies more than 0.05 eV below this path's."], "states": {"about": "All of these are r²SCAN+rVV10's, unless a key names another method. An atom's number is its place in the cell, and a bonded neighbour is any atom within about 1.3 times the sum of the covalent radii, which at a saddle can be a mere contact. Energies count from the surface before the step, with any arriving gas far away. An imaginary wavenumber is from DFT's curvature along a direction that the optimiser's model gave, so its size is roughly a lower limit. Stiff vibrations are the harmonic ones above 1300 cm⁻¹, of the atoms around the reacting bonds alone. A slab's gap and edges are those of the whole thin slab at its k-points, surface states and underside included, so they aren't the material's own. Where a molecule has no bound empty level, its LUMO is a state of its box. The dipole is the whole cell's, and is positive where its positive end is on top. Bader's charges are from VASP's smooth valence density, in basins that critic2 found, and in tests lay up to 0.23 e from those of our DFT code (about 6% of Si's, and 10% of H's). ", "in_order": [{"state": "the surface before the step", "is": "a minimum", "lengths_Å": {"Si85–O138": 1.61}, "stiff_vibrations_per_cm": [3322], "bonded_neighbours_Å": {"Si85": "F146 1.59, O138 1.61, O78 1.61, O77 1.61", "O138": "H145 0.99, Si85 1.61"}, "bader_charges_e": {"Si85": 3.25, "O138": -1.52}, "gap_eV": {"r²SCAN+rVV10": 6.26, "HSE06-D3(BJ)": 7.45}, "band_edges_from_the_vacuum_eV": {"r²SCAN+rVV10": {"highest_filled": -8.19, "lowest_empty": -1.93}, "HSE06-D3(BJ)": {"highest_filled": -9.12, "lowest_empty": -1.67}}, "dipole_e_Å": -0.08}, {"state": "the first arriving gas", "is": "a molecule of HF", "lengths_Å": {"F147–H148": 0.92}, "stiff_vibrations_per_cm": [4055], "bonded_neighbours_Å": {"F147": "H148 0.92", "H148": "F147 0.92"}, "bader_charges_e": {"F147": -0.77, "H148": 0.77}, "homo_lumo_gap_eV": {"r²SCAN+rVV10": 9.72, "HSE06-D3(BJ)": 10.73}}, {"state": "the second arriving gas", "is": "a molecule of NH₃", "lengths_Å": {"N149–H150": 1.01}, "stiff_vibrations_per_cm": [1663, 1665, 3449, 3570, 3574], "bonded_neighbours_Å": {"N149": "H151 1.01, H150 1.01, H152 1.01", "H150": "N149 1.01"}, "bader_charges_e": {"N149": -1.23, "H150": 0.41}, "homo_lumo_gap_eV": {"r²SCAN+rVV10": 6.21, "HSE06-D3(BJ)": 6.75}}, {"state": "the adsorbed complex", "is": "a minimum off the path, the lowest that was found before the step's heavy atoms react, which may lie at another site", "energy_eV": -1.47, "lengths_Å": {"N149–H148": 1.11, "F147–H148": 1.39, "N149–H150": 1.02, "F147–H131": 1.5, "F147–H142": 1.57}, "bonded_neighbours_Å": {"H131": "O125 1.01", "H142": "O135 1.00", "F147": "none", "H148": "N149 1.11", "N149": "H152 1.02, H150 1.02, H151 1.03, H148 1.11", "H150": "N149 1.02"}, "bader_charges_e": {"H131": 0.72, "H142": 0.7, "F147": -0.79, "H148": 0.62, "N149": -1.32, "H150": 0.51, "sum over the atoms from the gas": 0.07}, "gap_eV": {"r²SCAN+rVV10": 6.1, "HSE06-D3(BJ)": 7.21}, "dipole_e_Å": 0.42}, {"state": "the path's start", "is": "a minimum", "energy_eV": -1.29, "lengths_Å": {"Si85–F147": 3.71, "N149–H148": 1.13, "O138–H150": 1.81, "F147–H148": 1.34, "N149–H150": 1.03, "Si85–O138": 1.61}}, {"state": "saddle 1", "is": "a saddle", "energy_eV": -0.84, "lengths_Å": {"Si85–F147": 2.3, "N149–H148": 1.02, "O138–H150": 1.6, "F147–H148": 2.8, "N149–H150": 1.06, "Si85–O138": 1.64}, "angles_deg": {"H148–F147–Si85": 110, "O138–Si85–F147": 77, "F147–H148–N149": 79, "H150–N149–H148": 109, "N149–H150–O138": 173, "Si85–O138–H150": 128}, "bonded_neighbours_Å": {"Si85": "F146 1.60, O78 1.60, O138 1.64, O77 1.66", "O138": "H145 0.97, Si85 1.64", "F147": "none", "H148": "N149 1.02", "N149": "H148 1.02, H152 1.02, H151 1.04, H150 1.06", "H150": "N149 1.06"}, "bader_charges_e": {"Si85": 3.26, "O138": -1.48, "F147": -0.82, "H148": 0.51, "N149": -1.32, "H150": 0.59}, "gap_eV": {"r²SCAN+rVV10": 6.21, "HSE06-D3(BJ)": 7.31}, "dipole_e_Å": 0.6}, {"state": "intermediate 1", "is": "a minimum", "energy_eV": -1.11, "lengths_Å": {"Si85–F147": 1.71, "N149–H148": 1.02, "O138–H150": 1.49, "F147–H148": 2.7, "N149–H150": 1.09, "Si85–O138": 1.67}}, {"state": "intermediate 2", "is": "a minimum", "energy_eV": -1.23, "lengths_Å": {"Si85–F147": 1.68, "N149–H148": 1.02, "O138–H150": 1.49, "F147–H148": 3.87, "N149–H150": 1.09, "Si85–O138": 1.7}, "bonded_neighbours_Å": {"Si85": "O77 1.63, O78 1.67, O138 1.70, F147 1.68, F146 1.71", "O138": "H145 0.97, Si85 1.70", "F147": "Si85 1.68", "H148": "N149 1.02", "N149": "H151 1.01, H148 1.02, H152 1.04, H150 1.09", "H150": "N149 1.09"}, "bader_charges_e": {"Si85": 3.28, "O138": -1.44, "F147": -0.86, "H148": 0.51, "N149": -1.33, "H150": 0.6}, "gap_eV": {"r²SCAN+rVV10": 6.3, "HSE06-D3(BJ)": 7.22}, "dipole_e_Å": 0.77}, {"state": "saddle 2", "is": "a saddle", "energy_eV": -0.72, "lengths_Å": {"Si85–F147": 1.58, "N149–H148": 1.02, "O138–H150": 1.0, "F147–H148": 4.77, "N149–H150": 1.77, "Si85–O138": 2.7}, "angles_deg": {"H148–F147–Si85": 109, "O138–Si85–F147": 71, "F147–H148–N149": 62, "H150–N149–H148": 106, "N149–H150–O138": 171, "Si85–O138–H150": 147}, "stiff_vibrations_per_cm": [1633, 1658, 1676, 3124, 3430, 3543, 3582, 3759], "bonded_neighbours_Å": {"Si85": "F146 1.58, F147 1.58, O77 1.60, O78 1.61", "O138": "H145 0.96, H150 1.00", "F147": "Si85 1.58", "H148": "N149 1.02", "N149": "H151 1.01, H152 1.01, H148 1.02", "H150": "O138 1.00"}, "bader_charges_e": {"Si85": 3.28, "O138": -1.33, "F147": -0.85, "H148": 0.46, "N149": -1.28, "H150": 0.65}, "gap_eV": {"r²SCAN+rVV10": 5.22, "HSE06-D3(BJ)": 6.36}, "dipole_e_Å": 0.14}, {"state": "the path's end", "is": "a minimum", "energy_eV": -0.79, "lengths_Å": {"Si85–F147": 1.58, "N149–H148": 1.02, "O138–H150": 1.0, "F147–H148": 5.28, "N149–H150": 1.76, "Si85–O138": 3.43}, "stiff_vibrations_per_cm": [1625, 1660, 1675, 3123, 3444, 3556, 3588, 3809], "bonded_neighbours_Å": {"Si85": "F146 1.58, F147 1.58, O77 1.60, O78 1.60", "O138": "H145 0.96, H150 1.00", "F147": "Si85 1.58", "H148": "N149 1.02", "N149": "H151 1.01, H152 1.01, H148 1.02", "H150": "O138 1.00"}, "bader_charges_e": {"Si85": 3.27, "O138": -1.32, "F147": -0.84, "H148": 0.44, "N149": -1.26, "H150": 0.66}, "gap_eV": {"r²SCAN+rVV10": 5.29, "HSE06-D3(BJ)": 6.36}, "dipole_e_Å": 0.16}, {"state": "the surface after the step", "is": "a minimum", "lengths_Å": {"Si85–F147": 1.58}, "bonded_neighbours_Å": {"Si85": "F147 1.58, F146 1.58, O77 1.60, O78 1.60", "F147": "Si85 1.58"}, "bader_charges_e": {"Si85": 3.27, "F147": -0.84}, "gap_eV": {"r²SCAN+rVV10": 6.22, "HSE06-D3(BJ)": 7.41}, "band_edges_from_the_vacuum_eV": {"r²SCAN+rVV10": {"highest_filled": -8.17, "lowest_empty": -1.95}, "HSE06-D3(BJ)": {"highest_filled": -9.1, "lowest_empty": -1.69}}, "dipole_e_Å": -0.09}, {"state": "the first leaving gas", "is": "a molecule of H₂O", "lengths_Å": {"O138–H150": 0.96}, "stiff_vibrations_per_cm": [1637, 3786, 3890], "bonded_neighbours_Å": {"O138": "H150 0.96, H145 0.96", "H150": "O138 0.96"}, "bader_charges_e": {"O138": -1.25, "H150": 0.63}, "homo_lumo_gap_eV": {"r²SCAN+rVV10": 7.2, "HSE06-D3(BJ)": 7.96}}, {"state": "the second leaving gas", "is": "a molecule of NH₃", "lengths_Å": {"N149–H148": 1.01}, "stiff_vibrations_per_cm": [1661, 1662, 3443, 3564, 3565], "bonded_neighbours_Å": {"H148": "N149 1.01", "N149": "H152 1.01, H151 1.01, H148 1.01"}, "bader_charges_e": {"H148": 0.39, "N149": -1.2}, "homo_lumo_gap_eV": {"r²SCAN+rVV10": 6.21, "HSE06-D3(BJ)": 6.76}}]}, "structures": {"about": "Positions in Å of the reacting groups and the atoms that hold them, with the vacuum along +z. The minima and saddles are r²SCAN+rVV10's. The slab is periodic in its plane, so two bonded atoms may be printed a cell apart.", "the path's start": "O77 -4.98 10.17 13.05; O78 -2.66 11.15 13.72; Si85 -3.96 10.39 14.27; O138 -3.53 9.07 15.09; H145 -3.87 8.15 15.00; F146 -4.67 11.35 15.34; F147 -1.22 11.30 16.61; H148 -1.72 10.23 17.24; N149 -2.12 9.21 17.50; H150 -2.77 8.99 16.72; H151 -1.33 8.56 17.44; H152 -2.58 9.15 18.40", "saddle 1": "O77 -4.99 10.24 13.14; O78 -2.62 11.07 13.49; Si85 -3.83 10.41 14.31; O138 -3.70 8.90 14.92; H145 -4.43 8.30 14.70; F146 -4.54 11.40 15.35; F147 -2.11 10.61 15.83; H148 -2.33 8.62 17.78; N149 -2.20 8.06 16.95; H150 -2.85 8.42 16.19; H151 -1.24 8.21 16.58; H152 -2.42 7.08 17.12", "saddle 2": "O77 -5.00 10.03 13.23; O78 -2.67 11.16 13.67; Si85 -3.91 10.38 14.35; O138 -5.57 9.22 16.14; H145 -6.40 9.71 16.07; F146 -4.47 11.40 15.42; F147 -3.17 9.14 15.01; H148 -6.44 6.30 17.00; N149 -5.90 6.91 17.61; H150 -5.75 8.44 16.74; H151 -6.35 6.92 18.52; H152 -4.99 6.48 17.71", "the path's end": "O77 -4.96 10.07 13.10; O78 -2.66 11.25 13.70; Si85 -3.86 10.33 14.23; O138 -5.21 8.26 16.61; H145 -5.97 8.81 16.40; F146 -4.53 11.05 15.47; F147 -3.17 9.01 14.76; H148 -6.38 5.55 17.12; N149 -5.82 5.93 17.87; H150 -5.54 7.54 17.22; H151 -6.22 5.65 18.75; H152 -4.90 5.50 17.79"}, "notes_on_the_results": {"doubts": ["At the path's start F147–H148 parted already. No saddle was located for that, and one may lie higher.", "At saddle 2 none of the step's own bonds is clearly forming or breaking: each is either well beyond a bond's length or little changed by the unstable mode, in which H151 moves most. So it's either a very loose saddle or that of another motion on the way, such as a group's turning. Values that rest on it are this path's, and a better path may lie lower."]}, "run_times": ["search for the step's paths with the learned potential PET-MAD and D3(BJ) (152 atoms): 11,044 s on 16 vCPUs (AMD EPYC).", "starts for a second search with the learned potential PET-MAD and D3(BJ) (152 atoms): 571 s on 8 vCPUs (AMD EPYC).", "searches for saddles and their ends with a learned potential, and not DFT (152 atoms): 125 s on one shared H100.", "single points on a second search's paths with the learned potential PET-MAD and D3(BJ) (152 atoms): 240 s on 4 vCPUs (Intel Xeon).", "search for the lowest product with the learned potential PET-MAD and D3(BJ), 2 runs (148 to 152 atoms): 429 to 537 s each on 16 vCPUs (AMD EPYC).", "first guesses at the step's saddles with the learned potential PET-MAD and D3(BJ) (148 atoms): 558 s on 16 vCPUs (AMD EPYC).", "relaxations with a learned potential, and not DFT (145 atoms): 20 s on one shared H100.", "checks of the proposed structures with the learned potential PET-MAD and D3(BJ) (148 atoms): 46 s on 8 vCPUs (AMD EPYC).", "search for adsorbed complexes with the learned potential PET-MAD and D3(BJ), 2 runs (152 atoms): 1,825 to 1,895 s each on 16 vCPUs (Intel Xeon).", "single points of a molecule or a capped cluster in HSE06-D3(BJ), ωB97M-V, r²SCAN+rVV10, in a triple-zeta basis, in PySCF, 11 runs (2 to 14 atoms): 8 to 90 s each on 8 vCPUs (AMD EPYC, Intel Xeon).", "CCSD(T) of a molecule or a capped cluster in a triple-zeta basis, with MP2 in a quadruple-zeta one, in PySCF, 6 runs (2 to 8 atoms): 5 to 46 s each on 8 vCPUs (AMD EPYC, Intel Xeon).", "CCSD(T) of a molecule or a capped cluster in a triple-zeta basis, with MP2 in a quadruple-zeta one, in PySCF, 5 runs (14 atoms): 127 to 244 s each on 16 vCPUs (AMD EPYC, Intel Xeon)."]}